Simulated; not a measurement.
{"formula": "Co2O(PO4)", "space_group": "I4_1/amd", "property": "optical response and colour of a metal", "method": {"name": "r²SCAN+U (U = 2.3 eV on Co)", "program": "dft", "known_error": "In our tests on 21 metals, its reflectance near 633 nm missed the measured one by 4 percentage points in the median, but by 19 to 28 in copper, TiN and AuAl₂, and in an earlier test by 38 in VN."}, "notes": ["The spectrum is that of independent particles, without local fields or spin–orbit coupling. The free electrons' damping isn't calculated, but taken as 0.1 eV. The transitions between bands are smeared by 0.1 eV, and their lifetimes, which would smooth peaks and dips, are left out.", "A reflectance is a flat surface's at normal incidence, and the colour is that of its mirror reflection in daylight. They and ε are means over polarisations. The film is free-standing and has that mean ε, and the sunlight is AM1.5G. The sphere is far smaller than the wavelength, and a value for a range is a mean over photon energy. The dip is the lowest clear local minimum from 390 to 750 nm, and its place is only rough.", "These are the figures of the magnetic order that is given, and can change much with that order. The plasma energy and colour can be far off if the moments are false.", "The remaining notes are on the crystal's structure and ground state.", "A real form can lie above another if it is made at high pressure or temperature. DFT can also misrank two forms, as r²SCAN puts rutile above anatase, and hcp Co above bcc.", "r²SCAN+U can choose the wrong magnetic order, or give one to a crystal that really has none."], "caution": "Some of these results are doubtful; see the notes after them.", "values": {"unscreened_plasma_energy_of_free_electrons_eV": null, "polarisation_of_plasmon_and_onset": "none, as they are those of the mean ε", "lowest_plasmon_eV": null, "interband_onset_eV": null, "reflectance_percent": {"450 nm": 7, "550 nm": 6, "633 nm": 11, "650 nm": 11}, "permittivity_at_633_nm": {"ε1": 1.7, "ε2": 1.1}, "dip_in_reflectance": {"wavelength_nm": 530, "reflectance_percent": 5}, "interband_ε2": {"0.5 eV": 18, "0.75 eV": 8.8, "1 eV": 4.3, "1.25 eV": 1.8, "1.5 eV": 1.1, "2 eV": 1.1, "3 eV": 0.55, "5 eV": 1.6}, "colour_CIELAB": {"L*": 32, "a*": 14, "b*": 2, "C*": 14}, "sunlight_absorbed_by_an_opaque_piece_percent": 80, "daylight_through_a_10_nm_film_percent": 92, "width_of_hyperbolic_range_eV": 0.21, "absorption_of_a_small_sphere_in_water_um2_per_um3": {"400 to 700 nm": 5.7, "700 to 1350 nm": 17}, "mean_interband_ε2_from_800_to_2500_nm": 5.6}, "structure": {"origin_choice": 2, "cell": {"a": 5.371, "c": 12.039}, "sites": [["Co", "8c", 0, 0, 0], ["P", "4b", 0, 0.25, 0.375], ["O", "4a", 0, 0.75, 0.125], ["O", "16h", 0, 0.0098, 0.3059]], "relaxed_in": "r²SCAN+U (U = 2.3 eV on Co)", "starting_structure": "a calculated one from the Materials Project"}, "ground_state": {"method": "r²SCAN+U", "program": "dft", "energy_above_hull_meV_per_atom": 43, "magnetic_order": "antiferromagnetic"}, "notes_on_the_results": {"notes": ["In this method it is a semimetal, whose few free carriers depend on how the Fermi level is smeared. Their plasma energy comes out about 0.9 eV (0.8 across c and 1.0 along c), which is too rough to count as a value, and the plasmon gets none either.", "Up to 8 eV, the mean ε₂ of the transitions between bands has local peaks of 2.2 at 4.8 eV and 2.1 at 6.4 eV. It is already over 1 at 0.3 eV, the lowest energy that is looked at, so no onset is given. But it falls under 1 higher up. Counting only energies below 5 eV, it stays there longest from 2.05 eV, and that stretch ends at 4.04 eV.", "At 633 nm, by axis, ε is 2.6 + 0.97i across c and −0.04 + 1.4i along c. Depending on the polarisation, it reflects 7% across c and 19% along c, a contrast of 12 points.", "Between 0.5 and 5 eV, a small sphere of it in water absorbs with its most prominent peak at 1.33 eV, where its cross-section for each volume is 26 μm² per μm³ and ε is −3.2 + 2.2i for the polarisation that absorbs most. The sphere's plasmon needs ε₁ near −3.5 and a small ε₂.", "From 1.34 eV to 1.55 eV the crystal is hyperbolic: ε₁ is negative for one polarisation and positive for another, and in both larger in size than ε₂. The loss matters least at 1.39 eV, where ε is 1.6 + 1.1i across c and −2.7 + 2.0i along c. Its lower end is set by the positive ε₁, and just beyond it ε is 1.3 + 1.3i across c. Its upper end is set by the negative ε₁, and just beyond it ε is −1.3 + 1.3i along c.", "The remaining notes are on the crystal's structure and ground state.", "Another structure of this formula, one from the Materials Project in space group C2/c, lies 23 meV per atom below the crystal.", "The crystal comes out as a metal with its U, which suits insulators: a U favours moments, and an order of charges or orbitals that would open a gap can be missed."]}, "run_times": {"this_property": ["r²SCAN+U single point with independent-particle optics (16 atoms, 512 k-points, 78 empty bands, spin-polarised): 41 min on 16 vCPUs (AMD EPYC)."]}}